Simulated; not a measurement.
{"formula": "Nb2Fe3Ru", "space_group": "P6_3/mmc", "property": "magnetocrystalline anisotropy and orbital moments", "method": {"name": "r²SCAN with spin–orbit coupling, in the projected form, by second variation, summed by tetrahedra, without the spins' canting", "program": "dft", "known_error": "On 20 ferromagnetic metals in our tests, given their measured structures and orders, it had the measured easy direction for 16 and the anisotropy constant within a factor of two for 10, but another order can reverse its sign. r²SCAN has no unique form for spins that can tilt. On 60 random magnets with small cells, in the DFT code but with smearing, older PAW data and coarser k-meshes, the spin–orbit part in its multicollinear form, which we trust less, differed from the projected form's by a median of 21%, and had the other sign for 6."}, "notes": ["The anisotropy is for 0 K, and includes the dipolar energy. We haven't tested the orbital moments against measurements.", "The remaining notes are on the crystal's structure and ground state.", "r²SCAN puts the magnetic metals Cr, Fe and Co too low in energy beside many of their compounds, so one that has been made can seem unstable, most of all where that element is among its competing phases.", "r²SCAN can give a metal moments that are too large, or that the real one lacks, and can choose the wrong order."], "structure": {"cell": {"a": 4.896, "c": 8.168}, "sites": [["Nb", "4f", "1/3", "2/3", 0.0579], ["Fe", "6h", 0.8281, 0.6562, 0.25], ["Ru", "2a", 0, 0, 0]], "relaxed_in": "r²SCAN", "starting_structure": "a calculated one from the Alexandria database"}, "values": {"anisotropy_constant_MJ_per_m3": -2.26, "anisotropy_energy_meV_per_magnetic_atom": -0.4, "easy_plane_at_right_angles_to": "c", "direction_is_clear_of_the_k_point_error": true, "orbital_moments_μB": {"spins along c": {"Nb": 0.003, "Fe": 0.053}, "spins along a": {"Nb": 0.001, "Fe": 0.064}}}, "ground_state": {"method": "r²SCAN", "program": "dft", "energy_above_hull_meV_per_atom": 54, "magnetic_order": "antiferromagnetic"}, "notes_on_the_results": {"notes": ["In the calculated order, spins are parallel out to 4.24 Å, and opposed in all of the Fe–Fe pairs at 4.34 Å and in none at 4.90 Å. The real crystal's pattern can be another.", "Spin–orbit coupling is added to the collinear state by second variation. In r²SCAN the spin moments within atomic spheres are Nb ±0.07, Fe ±2.63 μB.", "The spins lie in the plane at right angles to c. Along c they cost 0.399 meV per magnetic atom more, so K = −2.26 MJ/m³, to within about 0.10 from the k-points and how they are summed.", "In meV per magnetic atom, the energy along a less that along c is made of −0.227 from spin–orbit coupling in second variation with smearing, −0.036 from removing the smearing and −0.136 from the dipolar fields between the atoms (without a sample's shape). Half the change in each element's spin–orbit energy is Nb −0.123, Fe −0.057, Ru −0.035. That splits what two elements cause together equally between them, and would add up to the first part if second order were exact.", "Orbital moments are means over a site's atoms, projected on orthogonalised (Löwdin) atomic orbitals, in second variation, and positive where parallel to the atom's spin.", "The dipolar part is summed over the spin density of the run without spin–orbit coupling. It leaves out each atom's field on itself, taking an atom to be all the points that lie nearest to it.", "In its projected form, r²SCAN sees the spin density only along the direction that is being tested, so a tilt of the spins away from that direction has no exchange field. Symmetry lets the spins cant when they lie along some of these directions. The projected form leaves out the energy of that canting, which can exceed the whole anisotropy, and reverse its sign.", "The finest k-mesh has 8,640 points. The directions' energies are summed on it by tetrahedra, which have no smearing but converge more slowly with the k-mesh. The density, the spin and orbital moments and the elements' shares have a Gaussian smearing of 0.1 eV. The PAW data and the cutoff, of 561 eV, are the defaults of the DFT code."]}, "run_times": {"this_property": ["r²SCAN single point (12 atoms, 320 k-points, spin-polarised): 33 s on 4 vCPUs (Intel Xeon).", "NumPy and SciPy, dipolar sum over the spin density: 6 s on 4 vCPUs (Intel Xeon).", "r²SCAN single point with force-theorem magnetic anisotropy, continued from the converged state, 2 runs (12 atoms, 320 k-points, spin-polarised): 5.9 min (2,560-point k-mesh for the non-self-consistent bands) and 14 min (8,640-point k-mesh for the non-self-consistent bands) on 4 vCPUs (Intel Xeon).", "Together these used 81 vCPU-minutes."]}}